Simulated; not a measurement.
{"title": "Selective deposition: a molecule's loss from a full layer of iPrOH [isopropanol] on bare Cu(111), by heat", "notation": "A star marks what is bound to the surface. Where an atom or a bond is called the face's, it may be the layer's.", "scope": "Only a few sorts of loss were searched, and “the by-product” is whatever leaves the layer. The molecule's going back as it came isn't among them. What a scission leaves on the metal wasn't followed further. No other isomer of what leaves was searched.", "series": [{"series": "Selective deposition: a molecule's loss from a layer of iPrOH [isopropanol] on each surface, by heat", "what_changes": "the surface"}, {"series": "Selective deposition: a molecule's loss from a layer of each inhibitor on bare Cu(111), by heat", "what_changes": "the inhibitor"}], "method": {"slab": "The slab was cut from the bulk crystal, with 4 atomic layers. The lowest 2 are held at the bulk's places. Its pattern was then repeated in a wider cell. It carries a layer of C₃H₇O from iPrOH, held by O–Cu bonds (iPrOH → C₃H₇O* + ½ H₂), with 5 in the cell, or 3.4 per nm². Learned potentials proposed that packing, and it's full by our own criterion. For each sort of loss up to three molecules were tried, from the half that the potential finds better held (or the nearest pairs, for a disulfide), and the easiest is given. A weaker one may go sooner, and the last ones later. For this record DFT relaxed all but the 54 held atoms of the slab's 163 (Cu₁₀₈C₁₅H₃₅O₅), in a periodic cell of 13.08 by 13.08 Å at 120° (1.48 nm²) that is 25 Å high.", "dft": "Plane-wave PAW DFT, with a cutoff of 540 eV (around which the plane waves fade out), a 2×2 mesh of k-points shifted from Γ by 0.5 and 0.5 of a step, Gaussian smearing of 0.2 eV and a dipole correction. Each gas is one molecule in a box, at the same cutoff. Structures were converged on r²SCAN+rVV10's own forces, to 0.03 eV/Å unless a doubt says otherwise, by our optimiser, in which a learned potential only chooses the next point. Each energy is then a single point with a search for lower electronic states, magnetic ones included. The values in optB88-vdW, rev-vdW-DF2 and RPBE are such single points on r²SCAN+rVV10's structures, and not those methods' own minima or saddles. RPBE has no dispersion term, so can put a state that dispersion binds, as it does a large adsorbed molecule, far too high.", "search_for_reactions": "The sorts of reaction were chosen by rule, from the molecule's groups and the face's sites. Each was searched with the potential PET-MAD (PET-MAD-S 1.6, learned from r²SCAN without spin), with D3(BJ) added, from many conformers at a few sites of each kind, by climbing from half-made bonds and by driving them. DFT followed the likeliest paths of the likeliest sorts, going by their tops and by how firmly their products are held. A product is its own path's, and a lower one may lie at another site. A saddle has a negative curvature in DFT, and was followed down on both sides. No barrier was searched for between the layer and a path's own start. A lower path, or another reaction altogether, may exist.", "warnings": "The optimiser's points go through the program's interface for dynamics, which can warn of a trajectory's energy whenever the search jumps to an unrelated structure. A real change of electronic state at a given structure shows against its single point, and is then listed as a doubt.", "states": "All of these are r²SCAN+rVV10's, unless a key names another method. An atom's number is its place in the cell, and a bonded neighbour is any atom within about 1.3 times the sum of the covalent radii, which at a saddle can be a mere contact. Energies count from the surface before the step, with any arriving gas far away. An imaginary wavenumber is from DFT's curvature along a direction that the optimiser's model gave, so its size is a lower limit. Where a molecule has no bound empty level, its LUMO is a state of its box. The dipole is the whole cell's, and is positive where its positive end is on top. Lists of vibrations hold the other atoms still, and so can give a smaller imaginary one. Positions are those of the molecule and the atoms that hold it, with the vacuum along +z."}, "known_errors": ["This method's transition states missed our check against measurements: r²SCAN+rVV10 put 18 of 19, mostly of small molecules on silicon and metals, lower against the gas than experiments do, and was off by 0.38 eV on average (76% of their mean size, or 3.7 decades in a rate at 250 °C), and rev-vdW-DF2 by 0.30 eV (59%). A second check judged r²SCAN+rVV10's mean errors by pass marks that we fixed beforehand. Its measurements are mostly of small molecules, and its desorptions mostly of weakly bound ones, near 200 K. The 55 free-energy barriers to desorption from metals were 22% off, mostly too high, which passes, but is no better than guessing one value for all (rev-vdW-DF2 was 30% off, mostly too low, and misses). Without Au and Ag r²SCAN+rVV10's error is 32%, which would miss. The 31 on bare oxides and graphite were 18% off, which passes (rev-vdW-DF2 was 29% off, and misses). The 20 prefactors of desorption were 1.5 decades off, mostly too high, which only just passes, but is no better than guessing one value for all. The 16 free-energy barriers to a first reaction on metals were 26% off, mostly too low, which misses (rev-vdW-DF2 was 26% off, mostly too low, and misses). The 14 free-energy barriers to a layer's decomposition on metals were 51% off, mostly too high, which misses, and is no better than guessing one value for all (rev-vdW-DF2 was 50% off, and misses). The worst was four times too high, in a perfect layer that left its fragments no free site, and 3 more layers gave no value. The 10 chances that a precursor reacts at a collision were 4.2 decades off, too high in 8, which misses, and is no better than guessing one value for all (rev-vdW-DF2 was 4.0 decades off, too high in 8, and misses). About half of those references are our estimates from the dose that saturates a face, whereas the calculation is for its best site. The 12 chances that H₂ or CH₄ reacts at a collision with a metal were 1.6 decades off, too high in 12, which passes (rev-vdW-DF2 was 1.0 decades off, too high in 10, and passes). The 43 full layers' densities were 27% off, which misses. On metals the outcome was right for 42 of 43 molecules that react on heating, and 18 of 27 that leave whole, which misses. Another 5 of its slowest cases hadn't ended. No rate was checked for a precursor of Mo, Ru or Hf, on a native oxide, or for any precursor on a layer.", "Outside the rates, energies are electronic ones, extrapolated to no smearing, with no zero-point, thermal or entropy terms and no spin–orbit coupling. They hold for this slab and coverage, and the slab's size wasn't varied for this case.", "The layer is one small, perfect patch, and its neighbours' rearranging adds noise to every energy. A molecule beside a gap, a step or an earlier loss may go much sooner. One that has made further bonds to the face or to its neighbours, which this layer leaves out, may go much later.", "These are calculated steps on ideal slabs, and no forecast of whether or where a film grows, even where the methods agree. A rule that we built on such steps called 22 of 50 published cases of selective deposition rightly (44%), where always saying “no selectivity” gets 25."], "doubts": ["Some of these results are doubtful; see the notes after them."], "reactions": [{"sort": "loss of a β hydrogen", "equation": "C₃H₇O* → C₃H₆O + H*", "reacting_bonds": {"where_the_path's_search_began": "with that hydrogen brought to a Cu atom bonded to nine Cu and one O, for the first molecule that was tried", "bonds_to_break": ["C154–H160"], "pairs_that_the_search_drew_together": ["H160–Cu96"], "bonds_free_to_break_or_stay": ["O156–Cu92", "O156–Cu96", "O156–Cu97"]}, "outcome": "One saddle was found on the path.", "values": [{"quantity": "energy of the highest saddle, from the surface before it", "eV": {"r²SCAN+rVV10": 1.18, "optB88-vdW": 1.17, "rev-vdW-DF2": 1.12, "RPBE": 1.17}, "agreement": "The slab's 3 methods with dispersion agree on the sign, and span 0.06 eV, or 5% of r²SCAN+rVV10's value. RPBE, without dispersion, has the same sign as r²SCAN+rVV10."}, {"quantity": "reaction energy with all the products on the surface, from the surface before it", "eV": {"r²SCAN+rVV10": 0.57, "optB88-vdW": 0.51, "rev-vdW-DF2": 0.48, "RPBE": 0.22}, "agreement": "The slab's 3 methods with dispersion agree on the sign, and span 0.09 eV, or 16% of r²SCAN+rVV10's value. RPBE, without dispersion, has the same sign as r²SCAN+rVV10."}, {"quantity": "reaction energy with the by-product in the gas, from the surface before it", "eV": {"r²SCAN+rVV10": 1.11, "optB88-vdW": 1.04, "rev-vdW-DF2": 0.87, "RPBE": -0.28}, "agreement": "The slab's 3 methods with dispersion agree on the sign, and span 0.24 eV, or 22% of r²SCAN+rVV10's value. RPBE, without dispersion, has the opposite sign to r²SCAN+rVV10."}, {"quantity": "desorption energy of the by-product, which includes the surface's relaxation afterwards, with no barrier searched for", "eV": {"r²SCAN+rVV10": 0.54, "optB88-vdW": 0.53, "rev-vdW-DF2": 0.38, "RPBE": -0.5}, "agreement": "The slab's 3 methods with dispersion agree on the sign, and span 0.16 eV, or 30% of r²SCAN+rVV10's value. RPBE, without dispersion, has the opposite sign to r²SCAN+rVV10."}], "states": [{"state": "the path's start", "is": "a minimum", "energy_eV": 0.25, "lengths_Å": {"C154–H160": 1.11, "H160–Cu96": 2.31, "O156–Cu92": 1.98, "O156–Cu96": 2.69, "O156–Cu97": 1.97}}, {"state": "the saddle", "is": "a saddle", "energy_eV": 1.18, "lengths_Å": {"C154–H160": 1.76, "H160–Cu96": 1.67, "O156–Cu92": 2.18, "O156–Cu96": 2.7, "O156–Cu97": 2.13}, "imaginary_wavenumber_per_cm": 833, "bonded_neighbours_Å": {"Cu92": "O156 2.18, 9 Cu at 2.47 to 2.58", "Cu96": "H160 1.67, 9 Cu at 2.44 to 2.60", "Cu97": "O156 2.13, 9 Cu at 2.43 to 2.60", "C154": "O156 1.29, C153 1.50, C155 1.51", "O156": "C154 1.29, Cu97 2.13, Cu92 2.18", "H160": "Cu96 1.67"}, "bader_charges_e": {"Cu92": 0.15, "Cu96": 0.09, "Cu97": 0.15, "C154": 0.79, "O156": -1.22, "H160": -0.26}, "work_function_eV": 3.26, "dipole_e_Å": 1.39}, {"state": "the path's end", "is": "a minimum", "energy_eV": 0.57, "lengths_Å": {"C154–H160": 3.49, "H160–Cu96": 1.73, "O156–Cu92": 2.27, "O156–Cu96": 3.29, "O156–Cu97": 3.06}, "bonded_neighbours_Å": {"Cu92": "9 Cu at 2.48 to 2.58", "Cu96": "H160 1.73, 9 Cu at 2.47 to 2.53", "Cu97": "9 Cu at 2.44 to 2.52", "C154": "O156 1.23, C153 1.49, C155 1.50", "O156": "C154 1.23", "H160": "Cu100 1.73, Cu101 1.73, Cu96 1.73"}, "bader_charges_e": {"Cu92": 0.14, "Cu96": 0.06, "Cu97": -0.01, "C154": 1.01, "O156": -1.21, "H160": -0.32}, "work_function_eV": 3.1, "dipole_e_Å": 1.52, "other_bonds_since_the_reactants": "Cu100–H160 and Cu101–H160 formed"}, {"state": "the surface after the step", "is": "a minimum", "lengths_Å": {"H160–Cu96": 1.73}, "bonded_neighbours_Å": {"Cu92": "9 Cu at 2.47 to 2.52", "Cu96": "H160 1.73, 9 Cu at 2.48 to 2.57", "Cu97": "9 Cu at 2.44 to 2.51", "H160": "Cu100 1.72, Cu101 1.73, Cu96 1.73"}, "bader_charges_e": {"Cu92": -0.04, "Cu96": 0.07, "Cu97": -0.03, "H160": -0.3}, "work_function_eV": 3.53, "dipole_e_Å": 1.16, "other_bonds_since_the_reactants": "Cu100–H160 and Cu101–H160 formed"}, {"state": "the leaving gas", "is": "a molecule of C₃H₆O", "bonded_neighbours_Å": {"C154": "O156 1.21, C153 1.51, C155 1.51", "O156": "C154 1.21"}, "bader_charges_e": {"C154": 1.07, "O156": -1.19}, "homo_lumo_gap_eV": {"r²SCAN+rVV10": 4.62}}], "vibrations_at_its_top": {"method": "r²SCAN+rVV10, harmonic, with imaginary wavenumbers written as negative", "moving_atoms": "C3H7O", "zero_point_energy_less_the_reactants_eV": -0.22, "wavenumbers_per_cm": [3125, 3115, 3066, 3049, 2975, 2971, 1470, 1465, 1443, 1439, 1376, 1370, 1365, 1301, 1229, 1056, 1050, 962, 906, 820, 654, 525, 494, 395, 252, 203, 179, 166, 143, 95, 64, 57, -836]}, "positions_Å": {"the saddle": "Cu92 5.08 1.23 12.24; Cu96 5.05 -1.33 12.12; Cu97 7.28 0.02 12.14; C153 4.54 -0.80 15.25; C154 5.89 -0.70 14.60; C155 7.03 -1.34 15.35; O156 6.16 0.36 13.91; H157 4.31 -1.81 15.56; H158 4.56 -0.15 16.14; H159 3.76 -0.43 14.58; H160 5.83 -2.02 13.43; H161 7.93 -1.37 14.73; H162 7.25 -0.72 16.23; H163 6.79 -2.34 15.69", "the surface after the step": "Cu92 5.08 1.23 12.14; Cu96 5.09 -1.26 12.19; Cu97 7.23 -0.01 12.11; Cu100 5.09 -3.75 12.17; Cu101 7.25 -2.51 12.18; H160 5.81 -2.52 13.13"}}, {"sort": "O–C scission", "equation": "C₃H₇O* → C₃H₇* + O*", "reacting_bonds": {"where_the_path's_search_began": "with the C brought to a Cu atom bonded to nine Cu and one O, for the first molecule that was tried", "bonds_to_break": ["O156–C154"], "pairs_that_the_search_drew_together": ["C154–Cu96"]}, "outcome": "One saddle was found on the path.", "values": [{"quantity": "energy of the highest saddle, from the surface before it", "eV": {"r²SCAN+rVV10": 1.94, "optB88-vdW": 1.8, "rev-vdW-DF2": 1.81, "RPBE": 1.84}, "agreement": "The slab's 3 methods with dispersion agree on the sign, and span 0.14 eV, or 7% of r²SCAN+rVV10's value. RPBE, without dispersion, has the same sign as r²SCAN+rVV10."}, {"quantity": "reaction energy with all the products on the surface, from the surface before it", "eV": {"r²SCAN+rVV10": 1.35, "optB88-vdW": 1.42, "rev-vdW-DF2": 1.41, "RPBE": 1.63}, "agreement": "The slab's 3 methods with dispersion agree on the sign, and span 0.07 eV, or 5% of r²SCAN+rVV10's value. RPBE, without dispersion, has the same sign as r²SCAN+rVV10."}], "states": [{"state": "the saddle", "is": "a saddle", "energy_eV": 1.94, "lengths_Å": {"O156–C154": 2.21, "C154–Cu96": 2.3}, "imaginary_wavenumber_per_cm": 340, "bonded_neighbours_Å": {"Cu96": "O156 1.89, C154 2.30, 9 Cu at 2.45 to 2.77", "C154": "H160 1.09, C153 1.49, C155 1.49, Cu96 2.30", "O156": "Cu96 1.89, Cu97 1.90, Cu92 1.90"}, "bader_charges_e": {"Cu96": 0.31, "C154": -0.01, "O156": -0.97}, "work_function_eV": 3.28, "dipole_e_Å": 1.37}, {"state": "the path's end", "is": "a minimum", "energy_eV": 1.35, "lengths_Å": {"O156–C154": 2.96, "C154–Cu96": 2.12}, "bonded_neighbours_Å": {"Cu96": "O156 1.94, C154 2.12, 9 Cu at 2.40 to 2.78", "C154": "H160 1.11, C155 1.52, C153 1.53, Cu96 2.12, Cu100 2.36", "O156": "Cu92 1.85, Cu97 1.85, Cu96 1.94"}, "bader_charges_e": {"Cu96": 0.37, "C154": -0.21, "O156": -1.03}, "work_function_eV": 3.51, "dipole_e_Å": 1.18, "other_bonds_since_the_reactants": "Cu100–C154 formed"}]}], "other_sorts_that_were_searched": [{"sort": "loss of an alkene", "equation": "C₃H₇O* → C₃H₆ + O* + H*", "outcome": "The potential ranked it behind those above, so DFT didn't follow it."}], "rates": {"about": "Rates are by transition-state theory, from each named method's energies on r²SCAN+rVV10's structures, with a value for each temperature. The spread is the range of the methods' logarithms. rev-vdW-DF2 and optB88-vdW are close kin, so their agreement shows little. Gases are ideal, with their translation, rigid rotation, symmetry number and spin. Calculated vibrations are r²SCAN+rVV10's harmonic ones, of the whole molecule and of the surface's light atoms that it engages. A small imaginary one counts as real, and any under 50 cm⁻¹ is raised to that. Estimated vibrations come from a rule of ours, which turns a gas's rigid motions into soft vibrations and is fitted to calculated ones, so their prefactors are only typical ones. On 919 calculated states, most of them outside that fit, it misses the free energy's thermal part by 12% on average (about 13-fold in a rate at 280 °C), and by far more with bulky ligands, so it's shifted to match a like calculated state where there is one. Every site is taken to cover 0.2 nm², to match the calculated one, to ignore its neighbours and to trap each molecule that strikes it while it's empty. Desorption follows from that by detailed balance. “At once” marks a constant over kT/h, about 10¹³ s⁻¹, where this theory fails and no spread is given. A reaction's rate is how fast an unreacted site is converted for good, if that were its only reaction. A product can fall back until its by-product leaves, or until a further step uses it up, which is assumed to take a second. Only the time that a site spends unreacted is counted, so a rate can exceed that step's. A layer's group that leaves as a molecule counts as lost only once it's in the gas. Tunnelling, other conformers and a weakly bound molecule's free gliding are left out, so the spread isn't the whole error. These are single steps on an ideal face, and not rates of growth.", "celsius": [150, 250, 350, 450], "reactions": [{"equation": "C₃H₇O* → C₃H₆O + H*", "vibrations": "calculated", "over_its_transition_state": {"log10_prefactor_per_second_at_250_C": 13.8, "arrhenius_activation_energy_eV_at_250_C": {"r²SCAN+rVV10": 1.02, "rev-vdW-DF2": 0.96, "optB88-vdW": 1.01}, "log10_rate_constant_per_second": {"r²SCAN+rVV10": [1.7, 4.0, 5.6, 6.7], "rev-vdW-DF2": [2.4, 4.5, 6.0, 7.1], "optB88-vdW": [1.7, 4.0, 5.6, 6.8], "spread": [0.7, 0.5, 0.4, 0.4]}}, "log10_reverse_rate_constant_per_second": {"r²SCAN+rVV10": [4.4, 5.7, 6.6, 7.3], "rev-vdW-DF2": [4.1, 5.5, 6.4, 7.1], "optB88-vdW": [3.7, 5.2, 6.2, 6.9], "spread": [0.7, 0.5, 0.4, 0.4]}, "desorption_of_its_by_product": {"log10_prefactor_per_second_at_250_C": 15.6, "arrhenius_activation_energy_eV_at_250_C": {"r²SCAN+rVV10": 0.45, "rev-vdW-DF2": 0.29, "optB88-vdW": 0.44}, "log10_rate_constant_per_second": {"r²SCAN+rVV10": [10.3, 11.3, 12.0, 12.5], "rev-vdW-DF2": [12.1, 12.8, "at once", "at once"], "optB88-vdW": [10.4, 11.4, 12.1, 12.5], "spread": [1.8, 1.5, null, null]}}, "log10_rate_per_site_per_second_if_it_were_the_only_reaction": {"r²SCAN+rVV10": [1.7, 4.0, 5.6, 6.7], "rev-vdW-DF2": [2.4, 4.5, 6.0, 7.1], "optB88-vdW": [1.7, 4.0, 5.6, 6.8], "spread": [0.7, 0.5, 0.4, 0.4]}}, {"equation": "C₃H₇O* → C₃H₇* + O*", "note": "By r²SCAN+rVV10 at 150 °C its product mostly falls back, so its rate rests on the assumed further step, and would be higher if that is quicker, as when its parts move apart on the metal or one of them desorbs.", "vibrations": "estimated", "over_its_transition_state": {"log10_prefactor_per_second_at_250_C": 13.8, "log10_rate_constant_per_second": {"r²SCAN+rVV10": [-8.0, -3.9, -1.0, 1.0], "rev-vdW-DF2": [-6.5, -2.6, 0.0, 1.9], "optB88-vdW": [-6.3, -2.5, 0.1, 2.0], "spread": [1.7, 1.4, 1.1, 1.0]}}, "log10_rate_per_site_per_second_if_it_were_the_only_reaction": {"r²SCAN+rVV10": [-13.9, -11.2, -9.4, -8.0], "rev-vdW-DF2": [-14.7, -11.8, -9.9, -8.5], "optB88-vdW": [-14.8, -11.9, -9.9, -8.5], "spread": [0.9, 0.7, 0.5, 0.5]}}]}, "notes_on_the_results": {"doubts": ["In C₃H₇O* → C₃H₇* + O* nothing was followed to the gas. Its products lie where the path ended, which may be far above their lowest places. So the molecule may decompose nearly as fast as it crosses that top."]}, "run_times": ["r²SCAN+rVV10 relaxation, with the learned potential PET-MAD choosing the steps, 2 runs (153 to 163 atoms): 295 to 326 s each on 16 vCPUs (Intel Xeon).", "r²SCAN+rVV10 single point, with a search for lower electronic states, 8 runs (153 to 163 atoms): 1,172 to 2,968 s each on 16 vCPUs (AMD EPYC, Intel Xeon).", "search for the step's paths with the learned potential PET-MAD and D3(BJ), 3 runs (163 atoms): 1,135 to 4,535 s each on 32 vCPUs (AMD EPYC, Intel Xeon).", "r²SCAN+rVV10 search for saddles and their ends in the DFT code, with the learned potential PET-MAD choosing the steps, 2 runs (163 atoms): 6,009 to 9,902 s each on 16 vCPUs (Intel Xeon).", "r²SCAN+rVV10 relaxation of a molecule in the DFT code, with the learned potential PET-MAD choosing the steps (10 atoms): 20 s on 8 vCPUs (AMD EPYC).", "r²SCAN+rVV10 single point of a molecule in the DFT code, with a search for lower electronic states (10 atoms): 33 s on 8 vCPUs (AMD EPYC).", "rev-vdW-DF2 single point of a molecule in the DFT code, with a search for lower electronic states (10 atoms): 24 s on 8 vCPUs (Intel Xeon).", "optB88-vdW single point of a molecule in the DFT code, with a search for lower electronic states (10 atoms): 22 s on 8 vCPUs (Intel Xeon).", "RPBE single point of a molecule in the DFT code, with a search for lower electronic states (10 atoms): 14 s on 8 vCPUs (Intel Xeon).", "rev-vdW-DF2 single point, with a search for lower electronic states (163 atoms): 1,105 s on 16 vCPUs (Intel Xeon).", "optB88-vdW single point, with a search for lower electronic states (163 atoms): 518 s on 16 vCPUs (AMD EPYC).", "RPBE single point, with a search for lower electronic states (163 atoms): 668 s on 16 vCPUs (AMD EPYC).", "rev-vdW-DF2 single points on 3 structures in the DFT code, with a search for lower electronic states (163 atoms): 1,847 s on 16 vCPUs (AMD EPYC).", "optB88-vdW single points on 3 structures in the DFT code, with a search for lower electronic states (163 atoms): 1,716 s on 16 vCPUs (AMD EPYC).", "RPBE single points on 3 structures in the DFT code, with a search for lower electronic states (163 atoms): 2,723 s on 16 vCPUs (Intel Xeon).", "rev-vdW-DF2 single points on 2 structures in the DFT code, with a search for lower electronic states (163 atoms): 1,475 s on 16 vCPUs (AMD EPYC).", "optB88-vdW single points on 2 structures in the DFT code, with a search for lower electronic states (163 atoms): 2,913 s on 16 vCPUs (Intel Xeon).", "RPBE single points on 2 structures in the DFT code, with a search for lower electronic states (163 atoms): 3,893 s on 16 vCPUs (Intel Xeon).", "r²SCAN+rVV10 force constants by finite differences in the DFT code, 4 runs (153 to 163 atoms): 677 to 12,469 s each on 16 vCPUs (Intel Xeon).", "r²SCAN+rVV10 force constants by finite differences in the DFT code (10 atoms): 198 s on 8 vCPUs (AMD EPYC)."]}